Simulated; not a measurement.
{"formula": "NbIrP", "space_group": "P-62m", "property": "plasma frequency and Fermi velocity", "method": {"name": "r²SCAN", "program": "The DFT code and BoltzTraP2 26.3.1", "known_error": "In our tests on 28 metals, its plasma frequencies missed the measured ones by 13% in the median and were mostly too high, most of all in the magnets Fe and FeSn, at 1.7 and 2.6 times the measured."}, "notes": ["BoltzTraP2 interpolated the bands from 351 irreducible k-points. The sums over the Fermi surface are at 300 K, without spin–orbit coupling. The plasma frequency is Drude's, unscreened. All electrons are taken to have one mean free path λ, which isn't calculated. Correlations that make electrons heavier are left out."], "caution": "The crystal's structure or ground state is in some doubt; see the notes after the results.", "structure": {"cell": {"a": 6.224, "c": 3.892}, "sites": [["Nb", "3f", 0.3992, 0, 0], ["Ir", "3g", 0.7323, 0, 0.5], ["P", "1a", 0, 0, 0], ["P", "2d", "1/3", "2/3", 0.5]], "relaxed_in": "r²SCAN", "starting_structure": "a calculated one from the Alexandria database"}, "values": {"plasma_frequency_eV": 2.15, "rms_fermi_velocity_1e5_m_per_s": 2.06, "resistivity_times_mean_free_path_1e-16_ohm_m2": 25.3, "lowest_plasma_frequency_eV": 2.04, "highest_plasma_frequency_eV": 2.35, "resistivity_times_mean_free_path_along_best_axis_1e-16_ohm_m2": 17.0, "resistivity_times_mean_free_path_along_worst_axis_1e-16_ohm_m2": 33.4}, "ground_state": {"method": "r²SCAN", "program": "dft", "energy_above_hull_meV_per_atom": 79, "magnetic_order": "none"}, "notes_on_the_results": {"notes": ["The plasma frequency is 2.04 eV in the ab plane and 2.35 along c, with a root mean square of 2.15. On their own k-mesh, these sums have 0.60 states per eV and atom at the Fermi level.", "The resistivity times λ is 33.4 × 10⁻¹⁶ Ω m² in the ab plane and 17.0 along c, with a harmonic mean of 25.3.", "The remaining notes are on the crystal's structure and ground state.", "Another structure of this formula, one built by analogy with a form of NbRhP, in space group Pnma, lies 7 meV per atom below the crystal."]}, "run_times": {"this_property": ["r²SCAN single point with band energies, 2 runs (9 atoms, 490 k-points): 31 s (bands at 70 k-points) and 42 s (bands at 144 k-points) on 4 vCPUs (Intel Xeon).", "r²SCAN single point with band energies, 3 runs (9 atoms, 490 k-points): from 15 s (bands at 351 k-points) to 20 s (bands at 320 k-points) on 16 vCPUs (Intel Xeon), summing to 52 s.", "BoltzTraP2, band interpolation and Boltzmann transport, 3 runs (9 atoms): from 4 s (4 bands, 70 irreducible k-points) to 6 s (5 bands, 351 irreducible k-points) on 4 vCPUs (AMD EPYC), summing to 16 s.", "Together these used 20 vCPU-minutes."]}}